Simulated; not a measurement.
{"formula": "Sc8RuBi2", "space_group": "Immm", "property": "a calculation that gave no result", "of": {"calculation": "a calculation of field gradients", "settings": {"element": "Bi", "spin_orbit": false}}, "method": {"name": "a calculation of field gradients, for the crystal as relaxed in r²SCAN", "program": "dft"}, "caution": "The crystal's structure or ground state is in some doubt; see the notes after the results.", "structure": {"cell": {"a": 5.132, "b": 6.668, "c": 14.69}, "sites": [["Sc", "4g", 0, 0.2447, 0], ["Sc", "4i", 0, 0, 0.1805], ["Sc", "8l", 0, 0.2358, 0.3776], ["Ru", "2b", 0, 0.5, 0.5], ["Bi", "4j", 0.5, 0, 0.3125]], "relaxed_in": "r²SCAN", "starting_structure": "a calculated one from the Alexandria database"}, "ground_state": {"method": "r²SCAN", "program": "dft", "energy_above_hull_meV_per_atom": 117, "magnetic_order": "antiferromagnetic"}, "notes_on_the_results": {"notes": ["The electrons settled in another state when they were calculated again.", "The remaining notes are on the crystal's structure and ground state.", "Only some starts reach its moments, and DFT often gives such a metal moments that the real one lacks, so this one's may not be real.", "In its magnetic order, a distortion shifts atoms by up to 0.01 Å, which is averaged out in the structure that is given."]}, "run_times": {"this_calculation": ["r²SCAN single point with electric field gradients, 2 runs (22 atoms, 450 k-points, spin-polarised, 800 eV cutoff): 3.3 to 9.0 min each on 32 vCPUs."]}}